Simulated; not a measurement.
{"formula": "LaBiZnFeO6", "space_group": "Pc", "property": "relaxed structure and formation energy", "method": {"name": "r²SCAN+U (U = 2.5 eV on Fe)", "program": "dft", "known_error": "On oxides and halides with a U in our tests, it missed measured formation enthalpies by 0.03 eV per atom and volumes by 1% on average. Its competing phases and elements may have used any of our builds. Put on one zero, their energies agreed within 0.13 meV per atom in nine of ten, but about one magnetic run in fifty ended in another state."}, "notes": ["A learned potential took the relaxation's first steps, and DFT finished it. No distortion of lower symmetry was looked for, except any that an order of spins or orbitals brings, so the crystal may be unstable against one.", "The values with spin–orbit coupling rest on a further run, with no atom moved and the spins started along c. All the others leave it out. In our tests on four compounds of Pb, formation energies lay 0.12 eV per atom below measured enthalpies on average without the coupling, and 0.03 below with it.", "The hull is built from a list of measured and predicted phases of these elements, in the same method. Most of those were relaxed by a learned potential and then loosely by DFT, which in a few left the potential's cell as it was.", "The energies of the metals with a U, and of O₂, F₂ and Cl₂, each have a shift that is fitted to measured formation enthalpies.", "A label such as O1 counts that element's sites, in the structure's order.", "Our list of phases has no other structure of this formula, so none was compared.", "Its gap is called direct or indirect in the zone of the magnetic cell, which is twice as large as the crystal's primitive cell and folds its bands.", "In our tests on oxides, the gap in r²SCAN with a U missed measured ones by 0.5 eV on average, and was about as often too wide as too narrow.", "r²SCAN+U can choose the wrong magnetic order, or give one to a crystal that really has none."], "caution": "Some of these results are doubtful; see the notes after them.", "values": {"formation_energy_eV_per_atom": -1.99, "energy_above_hull_meV_per_atom": 136, "band_gap_eV": 0.43, "gap_is_direct": false, "least_direct_gap_eV": 0.57, "density_g_per_cm3": 6.9, "volume_Å3_per_atom": 13.6, "magnetic_order": "antiferromagnetic", "kind_of_order_is_decided_in_this_method": true, "net_moment_μB_per_formula_unit": 0.0, "formation_energy_with_spin_orbit_eV_per_atom": -1.943, "band_gap_with_spin_orbit_eV": 0.43, "dimensions_of_bonding": 3, "is_polar": true, "nearest_neighbours_Å": {"Fe–O": 1.87, "Zn–O": 1.93, "Bi–O": 2.09, "La–O": 2.4}, "neighbours": {"La": "9 O (8 at 2.40 to 2.72 and 1 at 3.05 Å)", "Bi": "5 O at 2.09 to 2.26 Å [BiO₅ square pyramid; 1 more O at 2.97 Å]", "Zn": "4 O (3 at 1.93 to 1.96 and 1 at 2.23 Å) [ZnO₄, with angles of 85 to 134°]", "Fe": "5 O at 1.87 to 2.02 Å [FeO₅ square pyramid]", "O1": "1 Zn at 1.95 Å, 1 Fe at 2.01 Å (Zn–O–Fe 122°) and 2 La at 2.54 and 2.68 Å", "O2 and O6": "1 Fe at 1.87 to 1.96 Å, 1 Bi at 2.09 to 2.20 Å (Fe–O–Bi 129 to 132°) and 1 La at 2.40 to 2.52 Å", "O3": "1 Zn at 1.96 Å, 1 Bi at 2.20 Å (Zn–O–Bi 120°) and 2 La at 2.64 and 2.72 Å", "O4": "1 Fe at 2.01 Å, 1 Bi at 2.22 Å, 1 Zn at 2.23 Å and 2 La at 2.51 and 3.05 Å", "O5": "1 Zn at 1.93 Å, 1 Fe at 2.02 Å, 1 Bi at 2.26 Å and 1 La at 2.48 Å"}, "shortest_distances_of_other_pairs_Å": {"La–Zn": 3.22, "La–Fe": 3.37, "Zn–Fe": 3.38, "Bi–Zn": 3.46, "La–Bi": 3.51, "Bi–Fe": 3.68}, "lowest_mixture_of_other_formulas": [{"formula": "LaFeO3", "space_group": "Pnma", "share_of_atoms": 0.5, "formation_energy_eV_per_atom": -2.848, "structure_is_from": "the Materials Project"}, {"formula": "BiO2", "space_group": "C2/c", "share_of_atoms": 0.3, "formation_energy_eV_per_atom": -1.199, "structure_is_from": "the Materials Project"}, {"formula": "ZnO", "space_group": "P6_3mc", "share_of_atoms": 0.2, "formation_energy_eV_per_atom": -1.71, "structure_is_from": "the Materials Project"}], "energy_above_that_mixture_meV_per_atom": 136}, "structure": {"cell": {"a": 5.479, "b": 6.44, "c": 9.355, "beta": 124.51}, "sites": [["La", "2a", 0, 0.1461, 0], ["Bi", "2a", 0.2295, 0.3253, 0.7398], ["Zn", "2a", 0.4805, 0.1237, 0.4861], ["Fe", "2a", 0.7516, 0.2919, 0.2599], ["O", "2a", 0.0616, 0.0859, 0.3028], ["O", "2a", 0.3661, 0.3896, 0.2014], ["O", "2a", 0.4685, 0.0941, 0.6906], ["O", "2a", 0.5598, 0.2174, 0.0094], ["O", "2a", 0.8198, 0.2111, 0.4888], ["O", "2a", 0.9405, 0.4496, 0.8128]], "relaxed_in": "r²SCAN+U (U = 2.5 eV on Fe)", "before_relaxation": {"source": "a calculated one from the Alexandria database", "space_group": "Pc", "cell": {"a": 5.55, "b": 6.353, "c": 9.593, "beta": 124.45}, "sites": [["La", "2a", 0, 0.154, 0], ["Bi", "2a", 0.2269, 0.3155, 0.7414], ["Zn", "2a", 0.4842, 0.1226, 0.4894], ["Fe", "2a", 0.7474, 0.2845, 0.2588], ["O", "2a", 0.0659, 0.0746, 0.3064], ["O", "2a", 0.3645, 0.3928, 0.1982], ["O", "2a", 0.4711, 0.0792, 0.6911], ["O", "2a", 0.5764, 0.2239, 0.0116], ["O", "2a", 0.8203, 0.212, 0.4879], ["O", "2a", 0.9431, 0.4501, 0.8136]]}}, "notes_on_the_results": {"notes": ["Through its 9 O, La shares a face with 1 Zn, edges with 3 Bi, 1 Zn and 3 Fe, and corners with 6 La, 1 Bi, 2 Zn and 1 Fe. Through its 5 O, Bi shares edges with 3 La, and corners with 1 La, 3 Zn and 4 Fe. Through its 4 O, Zn shares a face with 1 La, an edge with 1 La, and corners with 2 La, 3 Bi and 3 Fe. Through its 5 O, Fe shares edges with 3 La, and corners with 1 La, 4 Bi and 3 Zn.", "The formation energy is relative to double hcp La, rhombohedral Bi, hcp Zn, Fe's fitted energy and O₂'s fitted energy.", "Occupations of the d shells' natural orbitals, out of 1 for each spin, with U = 2.5 eV on Fe: Fe, majority 1.00, 0.99 × 3, 0.97 and minority 0.27, 0.22, 0.15, 0.14, 0.09.", "The electrons with a U may settle in several states, and this is the lowest that a search found in this cell.", "Spin–orbit coupling changes the gap by at most a third, and on average narrows the direct gaps by under a third of the least one, so the bands are taken not to be inverted by it. Its band edges weren't searched for again with spin–orbit coupling, so its gap with that may be too wide."]}, "run_times": {"relaxation_and_ground_state": ["The learned potential PET-OMat, first guess at the structure, which DFT may not use (20 atoms): 11 s on 4 vCPUs (AMD EPYC).", "r²SCAN+U single point, 3 runs (20 atoms, 36 k-points, spin-polarised): 24 to 32 s each on 4 vCPUs (AMD EPYC), summing to 86 s.", "r²SCAN+U single point, 23 runs: from 11 s (40 atoms, 12 k-points, spin-polarised, light settings) to 79 s (40 atoms, 168 k-points, spin-polarised) on 16 vCPUs (AMD EPYC), summing to 12 min.", "r²SCAN+U search for the lowest filling of the orbitals, 2 runs (spin-polarised, light settings): 29 s (20 atoms, 12 k-points) and 75 s (40 atoms, 6 k-points) on 4 vCPUs (AMD EPYC).", "r²SCAN+U relaxation, 2 runs (spin-polarised): 66 s (20 atoms, 144 k-points, 6 steps) and 69 s (40 atoms, 36 k-points, 7 steps) on 16 vCPUs (AMD EPYC).", "r²SCAN+U single point with band energies, 3 runs (40 atoms, spin-polarised): from 50 s (24 k-points, bands at 15 k-points) to 3.7 min (168 k-points, bands at 110 k-points) on 16 vCPUs (AMD EPYC), summing to 6.9 min.", "r²SCAN+U+SOC single point with band energies (40 atoms, 24 k-points, bands at 15 k-points): 97 s on 16 vCPUs (AMD EPYC).", "Together these used 6.2 vCPU-hours."]}}